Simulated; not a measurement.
{"series": "Decomposition of HfCp2(L)2 in the gas", "what_changes": "the ligand L", "about": "These values are gathered from the members' own records, and the series may have further members that aren't given here. A pair of members is compared in the methods that have both. The methods disagree on it if two put it in opposite orders, each by more than any stated margin, and it's otherwise too close to tell if one is within that margin. Signs are counted likewise. A percentage is null where the mean size is within the margin. Agreement between methods doesn't show that they're right.", "quantities": [{"quantity": "log10 of the forward rate per second of the first step of decomposition, or of a ceiling on it, at 300 °C", "methods_and_checks": ["Single points in Gaussian bases in the DFT code, on PBE0-D3(BJ) structures, for the single steps that a search with the learned potential OrbMol-v2 found likeliest. Saddles have transition-state theory's rates, and bonds that break without one a ceiling, from rejoining at every collision. The rates are for 10 Pa of the vapour in 100 Pa of N2, and are forward ones alone, so less is lost where the products rejoin. Surfaces, chains and routes of several steps aren't counted, and can be far faster. Against 5 measured rates of silanes' and aluminium alkyls' eliminations at high pressure, the rates were off by a mean factor of 18.1 in ωB97M-V, 19.8 in PBE0-D3(BJ) and 86.0 in r²SCAN-D4. As free-energy barriers, in ωB97M-V, 8 differences between them of over 0.2 eV (0.68 on average) were 29% off, and 100% had the right sign. So ωB97M-V missed our pass mark (tenfold, with differences under 50% off and 85% right in sign). No transition metal's rate was checked, nor the slowing at low pressure."], "members": [{"member": "Hf(CH3)2Cp2", "note": "In ωB97M-V at 300 °C the fastest is Hf(CH3)2Cp2 → Hf(CH2)Cp2 + CH4, which has the rate of its saddle. It's for single molecules, with no oligomer counted. Its own record has doubts.", "ωB97M-V": -5.1, "PBE0-D3(BJ)": -3.2, "r²SCAN-D4": -2.7, "ωB97M(2)": -3.7}, {"member": "HfCp2Cl2", "note": "In ωB97M-V at 300 °C the fastest is HfCp2Cl2 → HfCpCl2 + Cp, which has only a ceiling. It's for single molecules, with no oligomer counted.", "ωB97M-V": -14.3, "PBE0-D3(BJ)": -13.0, "r²SCAN-D4": -11.7, "ωB97M(2)": -15.8}], "agreement": {"margin": 0.5, "all methods": {"on_each_member's_sign": {"agree": 2, "disagree": 0}, "on_each_pair's_order": {"agree": 1, "disagree": 0}}, "PBE0-D3(BJ) against ωB97M-V": {"on_each_member's_sign": {"agree": 2, "disagree": 0}, "on_each_pair's_order": {"agree": 1, "disagree": 0}, "mean_difference": 1.6, "mean_absolute_difference_as_percent_of_the_mean_size": 16.5, "mean_absolute_difference_in_changes_between_members_as_percent_of_their_mean_size": 6.5}, "r²SCAN-D4 against ωB97M-V": {"on_each_member's_sign": {"agree": 2, "disagree": 0}, "on_each_pair's_order": {"agree": 1, "disagree": 0}, "mean_difference": 2.5, "mean_absolute_difference_as_percent_of_the_mean_size": 25.8, "mean_absolute_difference_in_changes_between_members_as_percent_of_their_mean_size": 2.2}, "ωB97M(2) against ωB97M-V": {"on_each_member's_sign": {"agree": 2, "disagree": 0}, "on_each_pair's_order": {"agree": 1, "disagree": 0}, "mean_difference": -0.05, "mean_absolute_difference_as_percent_of_the_mean_size": 14.9, "mean_absolute_difference_in_changes_between_members_as_percent_of_their_mean_size": 31.5}}}]}